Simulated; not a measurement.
{"formula": "K3Mn(AsO4)2", "space_group": "C2/m", "property": "magnetic ground state among collinear orders", "method": {"name": "r²SCAN+U (U = 1.7 eV on Mn)", "program": "dft", "known_error": "On oxides and halides with a U in our tests, it told rightly whether a magnet has a net moment or is an antiferromagnet in 158 of 184, missed measured ordered moments by 0.3 μB on average, and gave an order to 10 of 11 that really have none. Its competing phases and elements may have used any of our builds. Put on one zero, their energies agreed within 0.13 meV per atom in nine of ten, but about one magnetic run in fifty ended in another state."}, "notes": ["The moments are spins alone, and a site's is that within a sphere whose radius is about 0.4 of its atom's shortest bond.", "In our tests on oxides, the gap in r²SCAN with a U missed measured ones by 0.5 eV on average, and was about as often too wide as too narrow.", "With a U, an order of the d orbitals can distort a crystal far more than it really does."], "caution": "Some of these results are doubtful; see the notes after them.", "values": {"magnetic_order": "antiferromagnetic", "kind_of_order_is_decided_in_this_method": true, "net_moment_μB_per_formula_unit": 0.0, "site_moments_μB": {"Mn": [3.44, -3.44]}, "list_of_orders": [{"order": "the ground state's order (spins opposed in none of the Mn–Mn pairs at 5.47 Å, all at 5.50 Å and all at 7.84 Å)", "energy_meV_per_magnetic_atom": -6.7}, {"order": "spins opposed in none of the Mn–Mn pairs at 5.47 Å, all at 5.50 Å and none at 7.84 Å", "energy_meV_per_magnetic_atom": -6.6}, {"order": "spins opposed in all of the Mn–Mn pairs at 5.47 Å, half at 5.50 Å and all at 7.84 Å", "energy_meV_per_magnetic_atom": -5.9}, {"order": "spins opposed in all of the Mn–Mn pairs at 5.47 Å, half at 5.50 Å and none at 7.84 Å", "energy_meV_per_magnetic_atom": -5.9}, {"order": "parallel spins", "energy_meV_per_magnetic_atom": 0}]}, "structure": {"cell": {"a": 9.542, "b": 5.467, "c": 7.843, "beta": 91.16}, "sites": [["K", "2a", 0, 0, 0], ["K", "4i", 0.3036, 0, 0.7724], ["Mn", "2c", 0, 0, 0.5], ["As", "4i", 0.3548, 0, 0.3059], ["O", "4i", 0.225, 0, 0.4435], ["O", "4i", 0.296, 0, 0.1041], ["O", "8j", 0.0376, 0.247, 0.6762]], "relaxed_in": "r²SCAN+U (U = 1.7 eV on Mn)", "starting_structure": "a calculated one from the Alexandria database"}, "ground_state": {"method": "r²SCAN+U", "program": "dft", "energy_above_hull_meV_per_atom": 15}, "notes_on_the_results": {"notes": ["By their coarse meshes of k-points, the list's energies can be several meV off.", "The crystal's relaxation began in space group P-3m1 with 14 atoms in the primitive cell, and didn't keep that symmetry.", "Spins are parallel out to 5.47 Å, and opposed in all of the Mn–Mn pairs at 5.50 Å and in all at 7.84 Å.", "This is the lowest state found from six collinear starts. The list's distances and energies, per Mn, are from rougher runs with fewer k-points, on the structure relaxed from parallel spins. With the full k-points, and relaxed only where that promised a gain, this state lies 6.6 meV per Mn below parallel spins. Relaxing this order promised next to no gain, so its structure is the one to which the parallel start relaxed. The list leaves out further states, from 0.0 up.", "The electrons with a U may settle in several states, and this is the lowest that a search found in this cell. The orbitals with a U have less symmetry than the starting structure, and the atoms were free to follow."]}}